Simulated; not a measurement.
{"formula": "LaY3Co", "space_group": "Pm-3m", "property": "electric field gradients and quadrupole couplings", "method": {"name": "r²SCAN", "program": "dft", "known_error": "In our tests on 74 crystals, none a known magnet or with a U, 83 quadrupole couplings lay typically 10% from the measured ones, but small ones can be far off, and in four salts with nearly degenerate d orbitals Fe's Mössbauer splittings were mostly 1.6 to 3 times too large."}, "notes": ["The gradients are for atoms at rest. Vzz is the tensor's principal value of largest size.", "The gradients are those of the magnetic state, whose order, uneven filling of the orbitals or slight distortion can give a site a gradient or an asymmetry that the structure's symmetry forbids. Where it makes a site's atoms differ, the largest is given.", "The remaining notes are on the crystal's structure and ground state.", "r²SCAN puts the magnetic metals Cr, Fe and Co too low in energy beside many of their compounds, so one that has been made can seem unstable, most of all where that element is among its competing phases.", "r²SCAN can give a metal moments that are too large, or that the real one lacks, and can choose the wrong order."], "structure": {"cell": {"a": 5.347}, "sites": [["La", "1a", 0, 0, 0], ["Y", "3c", 0, 0.5, 0.5], ["Co", "1b", 0.5, 0.5, 0.5]], "relaxed_in": "r²SCAN", "starting_structure": "a calculated one from the Alexandria database"}, "values": {"sites": {"La": {"Vzz_1e21_V_per_m2": 0.0}, "Y": {"Vzz_1e21_V_per_m2": -11.3, "asymmetry": 0.0, "Vzz_axis": "along ⟨100⟩ (towards a neighbouring Co)"}, "Co": {"Vzz_1e21_V_per_m2": 0.0}}}, "ground_state": {"method": "r²SCAN", "program": "dft", "energy_above_hull_meV_per_atom": 76, "magnetic_order": "antiferromagnetic"}, "notes_on_the_results": {"notes": ["Among the atoms of Y, Vzz lies along 3 different directions.", "The remaining notes are on the crystal's structure and ground state.", "Another structure of this formula, one from Alexandria in space group C2/m, lies 61 meV per atom below the crystal."]}, "run_times": {"this_property": ["r²SCAN single point with electric field gradients, 2 runs (10 atoms, spin-polarised): 26 s (9×9×9 k-mesh) and 35 s (11×11×11 k-mesh) on 16 vCPUs (Intel Xeon)."]}}